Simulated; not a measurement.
{"formula": "RbNiRuCl6", "space_group": "P312", "property": "band gap", "method": {"name": "HSE06, without phonons or spin–orbit coupling", "program": "dft", "known_error": "In our tests on 44 magnetic insulators of 3d metals, HSE06 missed the measured gap, mostly an edge of absorption, by 0.7 eV on average, and was usually too wide."}, "notes": ["Whether the gap is direct is judged in the zone of the magnetic cell, which is twice as large as the crystal's primitive cell and folds its bands.", "An atomic sphere holds only a third to three quarters of a 4d or 5d ion's spin.", "The remaining notes are on the crystal's structure and ground state.", "r²SCAN+U+rVV10 can choose the wrong magnetic order, or give one to a crystal that really has none."], "caution": "The crystal's structure or ground state is in some doubt; see the notes after the results.", "structure": {"cell": {"a": 6.157, "c": 7.351}, "sites": [["Rb", "1a", 0, 0, 0], ["Ni", "1d", "1/3", "2/3", 0.5], ["Ru", "1f", "2/3", "1/3", 0.5], ["Cl", "6l", 0.3663, 0.0049, 0.3162]], "relaxed_in": "r²SCAN+U+rVV10 (U = 2.4 eV on Ni)", "starting_structure": "a calculated one from the Alexandria database"}, "values": {"band_gap_eV": 2.12, "gap_type": "direct", "least_direct_gap_eV": 2.12, "sizes_of_the_largest_moments_within_atomic_spheres_μB": {"Ni": 1.69, "Ru": 0.74}}, "ground_state": {"method": "r²SCAN+U+rVV10", "program": "dft", "energy_above_hull_meV_per_atom": 50, "band_gap_eV": 0.64, "magnetic_order": "antiferromagnetic"}, "notes_on_the_results": {"notes": ["The remaining notes are on the crystal's structure and ground state.", "In its magnetic order, a distortion strains the crystal by up to 0.6% and shifts atoms by up to 0.02 Å, which is averaged out in the structure that is given.", "The ground state leaves out spin–orbit coupling, which is strong on Ru, and can change or remove the moments, and with them the order and any gap."]}, "run_times": {"this_property": ["HSE06 single point with band energies (18 atoms, 24 k-points, bands at 3 k-points, spin-polarised): 2.1 min on 32 vCPUs (Intel Xeon)."]}}